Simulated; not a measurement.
{"film": "amorphous In–Ga–Zn oxide (In:Ga:Zn = 1:1:2)", "defect": "one added H", "method": "Plane-wave PAW DFT in VASP 6.6.1, with the potentials In_d, Ga_d_GW, Zn, O and H, at 450 eV, in a periodic amorphous cell of about 72 metal atoms, made self-consistent at the one k-point (¼, ¼, ¼). Each run begins with a rough one in PBEsol, which in a charged cell gives a BRMIX warning, as it starts from neutral atoms. Every run is a single point at a structure that r²SCAN relaxed in our DFT code, in a cell that a learned potential had quenched. A defect's structure is a minimum from a search about one site. It needn't be the lowest there, nor its charge the stable one. The cell has one defect for about 100 O, and a uniform background cancels any charge. Its O are matched to the perfect film's by the least movement, which also names any vacant site, and a distance from the defect is from the nearest of that site and its H. r²SCAN and LAK are meta-GGAs, and HSE06 is a screened hybrid. A shift is a core electron's binding energy, as XPS sees it, less its element's mean in the perfect cell. An initial-state shift has no hole, and is that of the depth of r²SCAN's 1s level, for the metals too. A shift with the hole comes from the cost in total energy of taking an electron from one atom's O 1s, In 3d, Ga 2p or Zn 2p shell and out of the cell, while the valence electrons relax, without spin, and the atoms and the other core electrons are held. That cost less the 1s level's depth is set against its mean over eight O, or two atoms of that metal, drawn at random from the perfect cell, and the difference is added to the initial-state shift. A defect's cell is aligned with the perfect one on the levels of the half of the atoms that lie furthest from the defect. The atoms described are any hydroxyl's O, the nearest metal to any H on metal and, where electrons are trapped, the nearby metal or pair of metals whose spheres gain most s electrons in r²SCAN. Beside an H, those must also match the metals that hold the electrons in our DFT code. If that leaves no O or no metal, the most changed one is added, which is that within 4 Å whose 1s level the defect moves most, up or down. In, Ga and Zn count as bonded to O within 2.65, 2.35 and 2.5 Å, and to H within 2.45, 2.2 and 2.25, and H to O within 1.3.", "film's_making": "The film is modelled by 8 cubic, periodic and stoichiometric cells of 162 atoms, with no surface and no hydrogen of their own. A learned potential cooled each from a melt, at 30 K/ps from 1,900 to 700 K, at no pressure. Most compositions were cooled more slowly, but those like this one then tend to crystallise. r²SCAN relaxed the cells to zero pressure, though a cube keeps a shear stress of about 1 GPa, and aged them: it put a vacancy (neutral, and +2) or a proton at each O, or a hydride beside each metal atom, relaxed, undid that and relaxed again, and kept any form that was over 0.04 eV lower with no O–O or metal–metal bond. A wider search can still find lower ones. A sputtered or ALD film isn't made so, and its structure may differ.", "known_errors": "An initial-state shift can have the wrong sign beside a defect: in our first 450 or so defects, r²SCAN's hole added 0.4 to 1.0 eV at a hydroxyl, and took 0.3 to 1.0 eV from a metal with trapped electrons, 0.2 ± 0.1 from a hydride's metal and 0.1 ± 0.2 from an O beside a vacancy. Beside a charged defect that was alone, with no free carriers, the shifts would be roughly 0.2 eV higher for each positive charge and lower for each negative one, which can be 100% of them, and that isn't added. The few drawn atoms leave the zero of the shifts with a hole unsure by about 0.04 eV, or 8% of a shift of 0.5 eV. In five defects' cells, a cutoff of 600 eV or four k-points moved r²SCAN's shifts by at most 0.01 eV, or 2% of their mean size. Between gases, such shifts were within about 5% of those of PySCF with all electrons, though each metal had only two or three gases. No larger cell was tried, and no second code has repeated a film.", "lab_check": "Against hydroxyls' measured O 1s shifts in eight crystalline hydroxides and oxyhydroxides, r²SCAN's were 14% (0.16 eV) off on average, mostly too small, which passes our bar of 25%. LAK's and HSE06's were 12% off. In amorphous InGaZnO₄, ZnGa₂O₄ and ZnAl₂O₄, seven separations of O 1s from a metal's line, less the same in that metal's own oxide, were 92% (0.23 eV) off in r²SCAN, which misses that bar, though the sources themselves scatter by 0.1 to 0.3 eV. The shifts of metal–metal bonds in GaSe and InSe had the right sign and were 33% too small, but are too few for a test. No shift at a vacancy or a hydride was checked.", "series": "XPS shifts: added H atoms in amorphous In–Ga–Zn oxide (In:Ga:Zn = 1:1:2)", "cell": {"name": "cell 8, site 130", "atoms_with_no_defect": "In18 Ga18 Zn36 O90", "side_Å": 12.73, "film's_density_g/cm³": 5.67}, "charge": "−1", "hydrogen_is": "H on metal", "atoms_within_4_Å_of_the_defect_or_described_below,_by_their_numbers_in_this_cell,_xyz_in_Å": "H 162: 0.00 0.00 0.00; Ga 28: -0.68 1.51 -0.06; Zn 60: -0.81 -1.13 -1.12; Zn 68: 1.92 0.29 -1.31; O 126: -0.97 1.19 1.81; O 89: 0.39 1.63 -1.72; O 140: 1.04 -1.39 -1.67; Ga 29: -1.11 -0.63 2.07; O 130: -2.06 -1.25 0.61; O 91: 0.61 -1.17 2.54; O 145: -2.52 1.60 -0.57; O 161: -1.74 -0.06 -2.62; O 119: 3.09 0.88 0.10; O 129: -0.49 3.46 -0.04; Ga 27: 1.76 -2.89 -0.94; O 108: -1.57 -2.93 -1.60; O 72: 1.18 -3.50 0.66; Zn 69: -3.76 -0.22 0.17", "about_this_form": ["This form came from a search for H on metal, which usually isn't the lowest at this charge: in r²SCAN a hydroxyl beside a metal–metal bond is often lower."], "atoms": [{"line": "O 1s of atom 126", "is": "the most changed O within 4 Å", "neighbours_(and_how_many_O_each_metal_has)": "Ga at 1.85 Å (4 O), Ga at 1.92 Å (4 O), In at 2.10 Å (6 O)", "from_the_defect_Å": 2.37, "in_the_perfect_film": "Ga at 1.81 Å (4 O), Ga at 1.86 Å (4 O), In at 2.19 Å (6 O)", "moved_from_there_Å": 0.32, "initial-state_shift_in_r²SCAN_eV": -0.36, "of_which_the_change_from_the_perfect_film_eV": -0.59, "shift_with_the_hole_eV": {"r²SCAN": -0.16, "LAK": -0.14, "HSE06": -0.17}}, {"line": "Ga 2p of atom 28", "is": "the nearest metal to an H on metal", "neighbours": "O at 1.91, 1.92, 1.96 and 1.98 Å; H at 1.66 Å; nearest metal Zn at 2.84 Å", "from_the_defect_Å": 1.66, "in_the_perfect_film": "O at 1.81, 1.84, 1.87 and 1.90 Å; nearest metal Ga at 2.77 Å", "moved_from_there_Å": 0.24, "initial-state_shift_in_r²SCAN_eV": 0.02, "of_which_the_change_from_the_perfect_film_eV": -0.22, "shift_with_the_hole_eV": {"r²SCAN": -0.2, "LAK": -0.19, "HSE06": -0.22}}], "other_atoms_within_4_Å": {"columns": "the atom (and its neighbours), its distance from the defect in Å, its initial-state shift in r²SCAN, and the change in that from the perfect film, in eV", "rows": ["Zn 60 (4 O and 1 H, was 4 O) 1.78 -0.10 -0.08", "Zn 68 (4 O) 2.34 -0.32 0.12", "O 89 (InGa2Zn, was Ga2Zn) 2.40 -0.10 -0.31", "O 140 (GaZn2) 2.41 -0.58 -0.30", "Ga 29 (4 O) 2.43 -0.15 -0.15", "O 130 (InGaZn2) 2.49 0.06 -0.38", "O 91 (Ga2Zn) 2.86 0.03 -0.03", "O 145 (InGaZn2) 3.03 0.00 -0.18", "O 161 (In2Zn2) 3.15 -0.28 -0.35", "O 119 (Ga2Zn) 3.21 -0.04 0.13", "O 129 (InGa2Zn) 3.49 0.08 -0.06", "Ga 27 (4 O) 3.51 -0.48 -0.02", "O 108 (In2Zn2) 3.69 -0.35 -0.06", "O 72 (InGaZn) 3.75 -0.29 0.08", "Zn 69 (5 O) 3.77 0.07 -0.07"]}, "initial-state_shifts_in_r²SCAN_of_the_cell's_90_O": {"mean_change_from_the_perfect_film_of_the_11_within_4_Å_eV": -0.19, "greatest_eV": {"here": 0.82, "at_the_same_sites_in_the_perfect_film": 0.78}, "number_over_+0.8_eV": {"here": 1, "at_the_same_sites_in_the_perfect_film": 0}}, "rough_addition_to_the_shifts_beside_the_defect_if_it_were_alone,_with_no_background_or_free_carriers,_as_a_point_charge_in_the_film's_calculated_static_permittivity_eV": -0.23, "mean_seconds_for_one_hole_on_16_vCPUs,_with_the_last_two_starting_from_r²SCAN's_orbitals": {"the start in PBEsol": 209, "r²SCAN": 391, "LAK": 446, "HSE06": 2226}, "run_times": ["r²SCAN ground state, with core levels and field gradients, in VASP, 2 runs (162 to 163 atoms): 575 to 724 s each on 16 vCPUs (AMD EPYC, Intel Xeon).", "single points with a core hole in r²SCAN, then LAK, then HSE06, in VASP, 2 runs (163 atoms): 2,757 to 3,789 s each on 16 vCPUs (Intel Xeon).", "LAK ground state, with core levels and field gradients, in VASP (163 atoms): 617 s on 16 vCPUs (Intel Xeon).", "HSE06 ground state, with core levels and field gradients, in VASP (163 atoms): 3,059 s on 16 vCPUs (Intel Xeon)."]}